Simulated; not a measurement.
{"formula": "HfB2O5", "space_group": "P2_1/c", "property": "relaxed structure and ground state", "method": {"name": "r²SCANh", "program": "dft", "in_general": "The crystal is relaxed with density functional theory in a plane-wave PAW code, using r²SCANh, a hybrid of r²SCAN with a tenth of exact exchange, with spin. DFT starts from a learned potential's guess (PET-MAD or PET-OMat) where that lies near the starting structure, and from the starting structure too where the guess goes far. A few collinear magnetic orders are tried wherever a moment survives, and the relaxation keeps the starting symmetry unless such an order lowers it. All this is at 0 K, for perfectly ordered crystals, without zero-point energy, spin–orbit coupling, a Hubbard U or long-range dispersion forces. Here r²SCAN relaxes each crystal first and searches its magnetic orders. r²SCANh then relaxes it again on a coarser k-mesh, and its energy is corrected to the usual mesh by the change that r²SCAN shows between the two. That leaves an error of about 2 meV per atom in an insulator, and up to 20 in a metal. Where both functionals give a crystal no moments and a gap of over 0.15 eV, and r²SCAN shows that the coarser mesh displaces its structure, that is corrected in the same way."}, "values": {"volume_Å3_per_atom": 8.43, "density_g_per_cm3": 6.89, "formation_energy_eV_per_atom": -3.071, "band_gap_eV": 5.97, "least_direct_gap_eV": 6.11, "magnetic_order": "none"}, "structure": {"cell": {"a": 4.376, "b": 6.891, "c": 8.95, "beta": 90.72}, "sites": [["Hf", "4e", 0.0012, 0.1126, 0.1707], ["B", "4e", 0.4642, 0.0869, 0.6664], ["B", "4e", 0.4727, 0.7293, 0.5764], ["O", "4e", 0.2134, 0.5903, 0.8206], ["O", "4e", 0.2314, 0.5972, 0.532], ["O", "4e", 0.3054, 0.1552, 0.8081], ["O", "4e", 0.3296, 0.6047, 0.1503], ["O", "4e", 0.3472, 0.2216, 0.5547]], "relaxed_in": "r²SCANh", "starting_structure": "a calculated one from the Materials Project", "before_relaxation": {"space_group": "P2_1/c", "cell": {"a": 4.373, "b": 6.889, "c": 8.959, "beta": 90.62}, "sites": [["Hf", "4e", 0.0008, 0.1119, 0.1705], ["B", "4e", 0.464, 0.0869, 0.6668], ["B", "4e", 0.4731, 0.7287, 0.5762], ["O", "4e", 0.2123, 0.5904, 0.8201], ["O", "4e", 0.2306, 0.5965, 0.5317], ["O", "4e", 0.3034, 0.155, 0.8086], ["O", "4e", 0.329, 0.6052, 0.1508], ["O", "4e", 0.3464, 0.2224, 0.5553]]}}, "notes_on_the_results": {"notes": ["Relaxed HfB₂O₅: space group P2_1/c, 32 atoms in the primitive cell, 8.43 Å³ per atom, 6.89 g/cm³", "Neighbours: Hf has 8 O at 2.07 to 2.41 Å [2 more O at 3.24 to 3.32 Å]. B1 and B2 have 4 O at 1.41 to 1.53 Å. O1 and O2 have 1 B at 1.41 to 1.45 Å and 2 Hf at 2.07 to 2.25 Å. O3 has 2 B at 1.50 and 1.53 Å (112° apart) and 2 Hf at 2.29 and 2.41 Å. O4 and O5 have 2 B at 1.45 to 1.47 Å (121 to 125° apart) and 1 Hf at 2.17 Å. The shortest Hf–Hf distance is 3.43 Å.", "Formation energy: −3.071 eV per atom, from hcp Hf (space group P6_3/mmc), α-rhombohedral B (space group R-3m) and O₂ molecules.", "Magnetism: no moments.", "r²SCAN had relaxed the crystal to 8.49 Å³ per atom.", "Band gap (r²SCANh): 5.97 eV, indirect, from the zone-boundary point k = (0.5, 0, 0) to Γ. The least direct gap is 6.11 eV, at a point near k = (0.03, 0.19, −0.11). On this structure r²SCAN's gap is 5.03 eV, and its least direct gap is 5.16 eV. Here k is in the reciprocal axes of the conventional cell."]}, "run_times": {"this_calculation": ["The learned potential PET-MAD, first guess at the structure, which DFT may not use (32 atoms): 17 s on 4 vCPUs (Intel Xeon).", "r²SCAN single point, 3 runs (32 atoms): from 6 s (36 k-points, spin-polarised) to 29 s (144 k-points) on 16 vCPUs, summing to 52 s.", "r²SCAN single point (32 atoms, 18 k-points): 7 s on 4 vCPUs (AMD EPYC).", "r²SCAN relaxation (32 atoms, 36 k-points, 5 steps): 6 s on 16 vCPUs (AMD EPYC).", "r²SCANh relaxation (32 atoms, 18 k-points, 5 steps): 37 s on 16 vCPUs (AMD EPYC).", "r²SCAN single point with band energies, 3 runs (32 atoms, 36 k-points): from 6 s (bands at 36 k-points) to 23 s (bands at 93 k-points) on 16 vCPUs, summing to 46 s.", "r²SCANh single point with band energies (32 atoms, 24 k-points, bands at 3 k-points): 43 s on 16 vCPUs (Intel Xeon).", "Together these used 51 vCPU-minutes."]}}